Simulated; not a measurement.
{"reaction": "TiCp2(OtBu)2 → TiCp2(OtBu) + OtBu", "what": "Loss of OtBu from bis(tert-butoxo)bis(cyclopentadienyl)titanium as a radical, in the gas", "ligands": {"Cp": "cyclopentadienyl", "OtBu": "tert-butoxo"}, "about": "Each species is calculated as one uncharged molecule in vacuum, in its lowest form found, whatever its form in a real solid, liquid or vapour. Molecules are chosen to fill series, and some have never been made.", "series": ["Loss of OtBu from MCp2(OtBu)2 as a radical, in the gas", "Loss of X from TiCp2X2 as a radical, in the gas", "Loss of OtBu from Ti(OtBu)ₙCp₄₋ₙ as a radical, in the gas"], "method": {"program": "The DFT code, in Gaussian basis sets, with all electrons and scalar relativity (X2C).", "structures": "Shapes, conformers and spins were searched with the learned potential OrbMol-v2. The lowest few of each spin were then relaxed in PBE0-D3(BJ), which also gave the harmonic vibrations. That used x2c-TZVPPall on C and H, and the energies' basis on other atoms.", "energies": "Single points on those structures, each with a search for lower electronic states, in x2c-TZVPPall (quadruple zeta from K on) with added diffuse functions, and with no counterpoise correction. Open shells are unrestricted, and so is a singlet where that lowers it. Each species has the spin that is lowest in ωB97M-V, which is the main method. ωB97M(2) is a double hybrid. Its second-order term can fail badly for a partly filled d shell, above all in the first row.", "thermal_terms": "An ideal gas at 1 bar, of rigid rotors with PBE0-D3(BJ)'s unscaled harmonic vibrations. The entropy of modes under about 100 cm⁻¹ is damped by Grimme's formula. Only one conformer counts, so entropies and free energies of floppy molecules are rough. All the methods share these terms, and the spin–orbit shift.", "charges_and_bond_orders": "Intrinsic charges and spin populations come from the DFT code's own form of intrinsic atomic orbitals, and bond orders are Wiberg–Mayer indices in similar orbitals.", "spin_orbit_coupling": "Only degenerate radicals' first-order lowering is counted, from their PBE0 orbitals, or for a free atom from the DFT code's built-in PBE atom."}, "check_against_measurements": "This reaction counts as unchecked, as the check had too few cases like it. On 30 measured transition metals' bond enthalpies (nearly all to F, Cl or methyl, and none of them to Zr or Hf), ωB97M-V is off by a mean of 18 kJ/mol (4.8%), and passes the marks that were set beforehand.", "check_of_the_search": "Of 139 random reactions that were searched again, with 2.5 times the effort and other random starts, 0 of 263 species and 2 of 32 saddles came out over 4 kJ/mol lower. The largest fall in a barrier was 41 kJ/mol (13%). The reaction enthalpies moved by a mean of 0.1 kJ/mol (0.04%). That leaves out 1 whose repeat hadn't ended.", "products_less_reactants": {"enthalpy_at_298_K_kJ_per_mol": {"ωB97M-V": 250.2, "PBE0-D3(BJ)": 249.5, "r²SCAN-D4": 273.8, "ωB97M(2)": 283.4}, "agreement": "The 4 values agree on its sign. They span 34 kJ/mol, or 14% of ωB97M-V's.", "its_parts_kJ_per_mol": {"ωB97M-V electronic energy": 260.3, "spin–orbit shift": -0.8, "PBE0-D3(BJ) zero-point energy": -10.2, "heating to 298 K": 0.8}, "PBE0-D3(BJ)_entropy_at_298_K_J_per_mol_K": 207, "ωB97M-V_Gibbs_energy_at_1_bar_kJ_per_mol": {"298 K": 188, "500 K": 145, "700 K": 103}, "D3(BJ)_dispersion's_part_of_PBE0's_value_kJ_per_mol": 37.2}, "the_broken_bond_in_PBE0-D3(BJ)": {"ligand": "OtBu", "distances_Å": {"Ti–O": 1.829}, "bond_order": 0.91, "relaxed_force_constant_N_per_m": 238, "ligand's_intrinsic_charge_e": -0.37, "ligand's_Bader_charge_e": -0.59, "electronic_energy_to_part_the_unrelaxed_fragments_kJ_per_mol": 335, "their_relaxation_afterwards_kJ_per_mol": {"the rest": -70, "the ligand": -4}}, "ceilings_on_the_rate": {"method": "A rough ceiling, as no path was searched: the equilibrium constant, times the rate at which the two products would rejoin if every collision of hard spheres 5 Å across did so, and at most kT/h. A barrier to rejoining, a change of spin or the need to line up makes the real rate lower, perhaps by powers of ten. It's the forward rate alone, in the high-pressure limit, so a small molecule at a reactor's pressure can be far slower, and a surface far faster. The rates aren't checked against measurements, and an error of 10 kJ/mol changes one 8-fold at 300 °C. The methods share their entropies, whose error can be tenfold too, and isn't in the spread.", "200 °C": {"log10_of_the_rate_per_s": {"ωB97M-V": -6.9, "PBE0-D3(BJ)": -6.9, "r²SCAN-D4": -9.5, "ωB97M(2)": -10.6}, "spread_across_methods_in_powers_of_ten": 3.7, "in_ωB97M-V": {"set_by": "the products' parting", "ΔH_kJ_per_mol": 248, "log10_of_the_prefactor_of_exp(−ΔH/RT)_per_s": 20.5}}, "300 °C": {"log10_of_the_rate_per_s": {"ωB97M-V": -2.1, "PBE0-D3(BJ)": -2.1, "r²SCAN-D4": -4.3, "ωB97M(2)": -5.2}, "spread_across_methods_in_powers_of_ten": 3.1, "in_ωB97M-V": {"set_by": "the products' parting", "ΔH_kJ_per_mol": 247, "log10_of_the_prefactor_of_exp(−ΔH/RT)_per_s": 20.4}}, "400 °C": {"log10_of_the_rate_per_s": {"ωB97M-V": 1.2, "PBE0-D3(BJ)": 1.3, "r²SCAN-D4": -0.6, "ωB97M(2)": -1.3}, "spread_across_methods_in_powers_of_ten": 2.6, "in_ωB97M-V": {"set_by": "the products' parting", "ΔH_kJ_per_mol": 246, "log10_of_the_prefactor_of_exp(−ΔH/RT)_per_s": 20.3}}}, "species": [{"species": "TiCp2(OtBu)2", "name": "bis(tert-butoxo)bis(cyclopentadienyl)titanium", "formula": "C18H28O2Ti", "spin": "singlet", "starts_relaxed": {"by the learned potential": 48, "by DFT, until clearly higher": 2}, "in_PBE0-D3(BJ)": {"bonds_to_the_centre": [{"ligand": "Cp", "count": 1, "binds": "by 5 of its 5 possible donor atoms", "distances_Å": {"Ti–C": [2.422, 2.453, 2.455, 2.467, 2.473]}, "sum_of_those_bonds'_orders": 1.11, "ligand's_intrinsic_charge_e": -0.33}, {"ligand": "Cp", "count": 1, "binds": "by 5 of its 5 possible donor atoms", "distances_Å": {"Ti–C": [2.438, 2.451, 2.453, 2.476, 2.477]}, "sum_of_those_bonds'_orders": 1.1, "ligand's_intrinsic_charge_e": -0.33}, {"ligand": "OtBu", "count": 1, "distances_Å": {"Ti–O": 1.829}, "bond_order": 0.91, "relaxed_force_constant_N_per_m": 238, "ligand's_intrinsic_charge_e": -0.37}, {"ligand": "OtBu", "count": 1, "distances_Å": {"Ti–O": 1.81}, "bond_order": 0.97, "relaxed_force_constant_N_per_m": 289, "ligand's_intrinsic_charge_e": -0.34}], "angles_degrees": {"Cp–Ti–Cp": [127], "Cp–Ti–O": [105, 107, 108], "O–Ti–O": [99]}, "centre's_charge_e": {"intrinsic": 1.38, "Bader": 2.09}, "dipole_moment_D": 1.0, "highest_filled_level_eV": -5.77, "orbital_gap_eV": 4.75, "zero_point_energy_kJ_per_mol": 1105.3, "entropy_at_298_K_J_per_mol_K": 659, "strongest_harmonic_infrared_bands_[cm⁻¹,km/mol]": [[814, 245], [1032, 296], [1061, 293], [1215, 287], [1236, 324]], "atoms_Å": "Ti 0.000 0.000 0.000; C 0.734 1.907 -1.393; C -0.450 2.289 -0.756; C -1.492 1.455 -1.233; C -0.939 0.588 -2.190; C 0.435 0.845 -2.276; H 1.709 2.329 -1.214; H -0.545 3.073 -0.022; H -2.527 1.490 -0.933; H -1.471 -0.195 -2.704; H 1.148 0.299 -2.871; C 0.432 -0.158 2.434; C -0.002 1.152 2.148; C -1.352 1.072 1.742; C -1.724 -0.280 1.723; C -0.617 -1.039 2.161; H 1.425 -0.443 2.740; H 0.585 2.053 2.241; H -1.984 1.902 1.475; H -2.673 -0.675 1.397; H -0.567 -2.114 2.206; C 0.260 -3.793 -0.168; C -0.347 -2.844 -1.197; C -1.669 -3.403 -1.710; C 0.625 -2.653 -2.356; O -0.621 -1.625 -0.565; H -0.446 -3.969 0.645; H 0.511 -4.755 -0.619; H 1.168 -3.355 0.250; H -2.370 -3.522 -0.882; H -2.112 -2.720 -2.438; H -1.527 -4.373 -2.189; H 0.867 -3.613 -2.818; H 0.193 -2.007 -3.121; H 1.547 -2.196 -1.996; C 3.683 -1.548 0.733; C 3.165 -0.254 0.113; C 3.766 -0.074 -1.278; C 3.536 0.935 0.994; O 1.775 -0.353 0.008; H 4.768 -1.519 0.850; H 3.233 -1.708 1.713; H 3.427 -2.397 0.097; H 3.418 0.852 -1.736; H 4.856 -0.040 -1.226; H 3.480 -0.906 -1.924; H 3.126 1.857 0.581; H 4.620 1.040 1.061; H 3.143 0.810 2.004"}}, {"species": "TiCp2(OtBu)", "name": "(tert-butoxo)bis(cyclopentadienyl)titanium", "formula": "C14H19OTi", "spin": "doublet", "⟨S²⟩_in_ωB97M-V": 0.753, "starts_relaxed": {"by the learned potential": 32, "by DFT, until clearly higher": 1}, "in_PBE0-D3(BJ)": {"bonds_to_the_centre": [{"ligand": "Cp", "count": 2, "binds": "by 5 of its 5 possible donor atoms", "distances_Å": {"Ti–C": [2.375, 2.39, 2.396, 2.402, 2.405]}, "sum_of_those_bonds'_orders": 1.11, "ligand's_intrinsic_charge_e": -0.4}, {"ligand": "OtBu", "count": 1, "distances_Å": {"Ti–O": 1.813}, "bond_order": 0.95, "relaxed_force_constant_N_per_m": 327, "ligand's_intrinsic_charge_e": -0.38}], "angles_degrees": {"Cp–Ti–Cp": [135], "Cp–Ti–O": [112, 113]}, "centre's_charge_e": {"intrinsic": 1.19, "Bader": 1.73}, "centre's_intrinsic_spin_population": 1.04, "dipole_moment_D": 0.34, "highest_filled_level_eV": -5.17, "orbital_gap_eV": 4.39, "zero_point_energy_kJ_per_mol": 773.9, "entropy_at_298_K_J_per_mol_K": 544, "strongest_harmonic_infrared_bands_[cm⁻¹,km/mol]": [[808, 250], [815, 76], [1077, 283], [1240, 386], [3133, 118]], "atoms_Å": "Ti 0.000 0.000 0.000; C -1.713 -0.191 -1.656; C -0.489 -0.118 -2.342; C 0.069 1.158 -2.103; C -0.818 1.869 -1.274; C -1.909 1.027 -0.969; H -2.352 -1.056 -1.599; H -0.041 -0.907 -2.926; H 1.009 1.520 -2.490; H -0.676 2.872 -0.905; H -2.760 1.284 -0.357; C 1.401 1.786 0.765; C 0.391 1.607 1.730; C 0.564 0.330 2.306; C 1.670 -0.278 1.688; C 2.178 0.609 0.714; H 1.540 2.658 0.147; H -0.375 2.321 1.990; H -0.063 -0.115 3.063; H 2.029 -1.277 1.877; H 3.031 0.435 0.076; C 0.780 -3.866 0.153; C -0.467 -3.109 0.596; C -1.696 -3.662 -0.118; C -0.646 -3.219 2.107; O -0.314 -1.769 0.248; H 0.702 -4.929 0.394; H 0.917 -3.763 -0.924; H 1.664 -3.464 0.650; H -2.585 -3.102 0.179; H -1.855 -4.715 0.125; H -1.575 -3.572 -1.199; H -1.516 -2.640 2.421; H 0.232 -2.830 2.625; H -0.792 -4.257 2.411"}}, {"species": "OtBu", "name": "tert-butoxyl radical", "formula": "C4H9O", "smiles": "CC(C)(C)[O]", "spin": "doublet", "⟨S²⟩_in_ωB97M-V": 0.754}], "run_times": ["search over shapes, conformers and spins, with the learned potential OrbMol-v2, 3 runs (14 to 49 atoms): 17 to 952 s each on 4 vCPUs (AMD EPYC, Intel Xeon).", "PBE0-D3(BJ) relaxations and vibrations, in the DFT code (49 atoms): 1,146 s on 32 vCPUs (Intel Xeon).", "single points in four functionals, with PBE0's charges and bond orders, in the DFT code (49 atoms): 549 s on 32 vCPUs (Intel Xeon).", "PBE0-D3(BJ) relaxations and vibrations, in the DFT code (35 atoms): 1,105 s on 16 vCPUs (AMD EPYC).", "single points in four functionals, with PBE0's charges and bond orders, in the DFT code (35 atoms): 811 s on 16 vCPUs (AMD EPYC).", "PBE0-D3(BJ) relaxations and vibrations, in the DFT code (14 atoms): 50 s on 4 vCPUs (AMD EPYC).", "single points in four functionals, with PBE0's charges and bond orders, in the DFT code (14 atoms): 85 s on 4 vCPUs (AMD EPYC).", "PBE0-D3(BJ) single points of the two unrelaxed fragments, in the DFT code (35 atoms): 51 s on 16 vCPUs (AMD EPYC)."]}